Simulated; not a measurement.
{"formula": "Ca4Pd2Ga3", "space_group": "C2/m", "property": "electric field gradients and quadrupole couplings", "method": {"name": "r²SCAN", "program": "our DFT code", "known_error": "In our tests on 74 crystals, 83 quadrupole couplings of various elements lay typically 10% from the measured ones, and within 25% four times in five, though small ones can be far off."}, "notes": ["The gradients are for atoms at rest. Vzz is the tensor's principal value of largest size. A coupling is the size of eQVzz/h, for the isotope's tabulated quadrupole moment Q (Stone, IAEA, INDC(NDS)-0833, 2021). A site's number counts its element's sites in the structure's order.", "The gradient at Pd is what is left of large parts that cancel. In our repeats of gradients over 0.3 × 10²¹ V/m² that passed our other checks, our DFT code's and VASP's sizes differed by over a quarter at 3 of 36 sites of Pd and 12 of 55 of Pt."], "caution": "Some of these results are doubtful; see the notes after them.", "structure": {"cell": {"a": 15.762, "b": 4.018, "c": 7.19, "beta": 109.18}, "sites": [["Ca", "4i", 0.2303, 0, 0.1871], ["Ca", "4i", 0.4235, 0, 0.6227], ["Pd", "4i", 0.4071, 0, 0.0536], ["Ga", "2a", 0, 0, 0], ["Ga", "4i", 0.0997, 0, 0.7237]], "relaxed_in": "r²SCAN", "starting_structure": "a calculated one from the Alexandria database"}, "values": {"sites": {"Ca1": {"Vzz_1e21_V_per_m2": 2.39, "asymmetry": 0.66, "isotope": "43Ca", "quadrupole_coupling_size_MHz": 2.35, "highest_NQR_line_MHz": 0.481}, "Ca2": {"Vzz_1e21_V_per_m2": -1.87, "asymmetry": 0.61, "isotope": "43Ca", "quadrupole_coupling_size_MHz": 1.85, "highest_NQR_line_MHz": 0.38}, "Pd": {"Vzz_1e21_V_per_m2": 6.47, "asymmetry": 0.56, "isotope": "105Pd", "quadrupole_coupling_size_MHz": 103, "highest_NQR_line_MHz": 29.4}, "Ga1": {"Vzz_1e21_V_per_m2": 6.4, "asymmetry": 0.93, "Vzz_axis": "at 82° to its shortest bond (to Pd)", "isotope": "69Ga", "quadrupole_coupling_size_MHz": 26.4, "highest_NQR_line_MHz": 15.0}, "Ga2": {"Vzz_1e21_V_per_m2": 3.82, "asymmetry": 0.48, "Vzz_axis": "at 87° to its shortest bond (to Pd)", "isotope": "69Ga", "quadrupole_coupling_size_MHz": 15.8, "highest_NQR_line_MHz": 8.2}}}, "ground_state": {"method": "r²SCAN", "program": "our DFT code", "energy_above_hull_meV_per_atom": 106, "magnetic_order": "none"}, "notes_on_the_results": {"notes": ["At Ga2, a coarser mesh of k-points changes the gradient by 6%.", "By Löwdin's projections, Ga1's p orbital along the axis of Vzz holds 0.78 electrons, and the two across it 0.83 each on average; Ga2's p orbital along the axis of Vzz holds 0.83 electrons, and the two across it 0.84 each on average. These counts move charge from anions to cations, so they compare only between sites with like neighbours, and to about 0.03 electron. In our tests an imbalance of under 0.2 electron followed the gradient poorly.", "At Ca1, Ca2 and Pd, a coarser mesh of k-points may change the gradient by up to a quarter, or by 0.04 × 10²¹ V/m² where it is small.", "Where the asymmetry is near 1, Vzz's sign and axis say little."]}, "run_times": {"this_property": ["Our DFT code, r²SCAN single point with electric field gradients, 2 runs (9 atoms): 22 s (1,920 k-points) and 42 s (972 k-points) on 16 vCPUs.", "Our DFT code, r²SCAN single point (9 atoms, 432 k-points): 15 s on 16 vCPUs (AMD EPYC).", "Together these used 21 vCPU-minutes."]}}